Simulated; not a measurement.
{"formula": "Ca2CrReO6", "space_group": "P2_1/c", "property": "relaxed structure and formation energy", "method": {"name": "r²SCAN+U (U = 1 eV on Cr)", "program": "dft", "known_error": "On oxides and halides with a U in our tests, it missed measured formation enthalpies by 0.03 eV per atom and volumes by 1% on average. Its competing phases and elements may have used any of our builds. Put on one zero, their energies agreed within 0.13 meV per atom in nine of ten, but about one magnetic run in fifty ended in another state."}, "notes": ["A learned potential took the relaxation's first steps, and DFT finished it. No distortion of lower symmetry was looked for, except any that an order of spins or orbitals brings, so the crystal may be unstable against one.", "The values with spin–orbit coupling rest on a further run, with no atom moved and the spins started along c. All the others leave it out.", "The hull is built from a list of measured and predicted phases of these elements, in the same method. Most of those were relaxed by a learned potential and then loosely by DFT, which in a few left the potential's cell as it was.", "The energies of the metals with a U, and of O₂, F₂ and Cl₂, each have a shift that is fitted to measured formation enthalpies.", "A label such as O1 counts that element's sites, in the structure's order.", "The formation energy is relative to fcc Ca, Cr's fitted energy, hcp Re and O₂'s fitted energy.", "Our list of phases has no other structure of this formula, so none was compared.", "Its two gaps alone don't show whether spin–orbit coupling has inverted the bands.", "The magnetic orders were compared without spin–orbit coupling, which is strong on Re, and can change which is lowest.", "r²SCAN+U can choose the wrong magnetic order, or give one to a crystal that really has none."], "caution": "Some of these results are doubtful; see the notes after them.", "values": {"formation_energy_eV_per_atom": -2.645, "energy_above_hull_meV_per_atom": 1, "band_gap_eV": 0.0, "states_at_fermi_level_per_eV_per_atom": 0.13, "unenhanced_sommerfeld_coefficient_mJ_per_K2_per_mol_of_atoms": 0.31, "density_g_per_cm3": 6.13, "volume_Å3_per_atom": 11.22, "magnetic_order": "ferrimagnetic", "kind_of_order_is_decided_in_this_method": true, "net_moment_μB_per_formula_unit": 1.0, "formation_energy_with_spin_orbit_eV_per_atom": -2.642, "band_gap_with_spin_orbit_eV": 0.07, "dimensions_of_bonding": 3, "is_polar": false, "nearest_neighbours_Å": {"Re–O": 1.93, "Cr–O": 1.97, "Ca–O": 2.34}, "neighbours": {"Ca": "8 O at 2.34 to 2.67 Å [1 more O at 3.07 Å]", "Cr": "6 O (4 at 1.97 and 2 at 2.00 Å) [CrO₆ octahedron]", "Re": "6 O (2 at 1.93, 2 at 1.95 and 2 at 1.99 Å) [ReO₆ octahedron]", "O1": "1 Re at 1.95 Å, 1 Cr at 2.00 Å (Re–O–Cr 153°) and 3 Ca (1 at 2.36, 1 at 2.58 and 1 at 2.65 Å)", "O2": "1 Cr at 1.97 Å, 1 Re at 1.99 Å (Cr–O–Re 152°) and 3 Ca (1 at 2.34, 1 at 2.56 and 1 at 2.67 Å)", "O3": "1 Re at 1.93 Å, 1 Cr at 1.97 Å (Re–O–Cr 154°) and 2 Ca at 2.34 and 2.42 Å"}, "shortest_distances_of_other_pairs_Å": {"Ca–Re": 3.13, "Ca–Cr": 3.13, "Ca–Ca": 3.76, "Cr–Re": 3.8}, "lowest_mixture_of_other_formulas": [{"formula": "CaCr2O4", "space_group": "Pnma", "share_of_atoms": 0.35, "formation_energy_eV_per_atom": -2.708, "structure_is_from": "the Materials Project"}, {"formula": "CaReO3", "space_group": "Cmcm", "share_of_atoms": 0.333, "formation_energy_eV_per_atom": -2.448, "structure_is_from": "our own calculations"}, {"formula": "Ca5Re2O12", "space_group": "R-3c", "share_of_atoms": 0.317, "formation_energy_eV_per_atom": -2.786, "structure_is_from": "the Materials Project"}], "energy_above_that_mixture_meV_per_atom": 1}, "structure": {"cell": {"a": 5.36, "b": 5.507, "c": 9.306, "beta": 125.23}, "sites": [["Ca", "4e", 0.2388, 0.0477, 0.7502], ["Cr", "2a", 0, 0, 0], ["Re", "2d", 0.5, 0, 0.5], ["O", "4e", 0.1667, 0.204, 0.4592], ["O", "4e", 0.249, 0.7055, 0.4553], ["O", "4e", 0.3328, 0.0218, 0.2527]], "relaxed_in": "r²SCAN+U (U = 1 eV on Cr)", "before_relaxation": {"source": "a calculated one from the Materials Cloud three-dimensional crystals database, as copied in the data set Massive Atomic Diversity", "space_group": "P2_1/c", "cell": {"a": 5.315, "b": 5.433, "c": 9.242, "beta": 124.91}, "sites": [["Ca", "4e", 0.2386, 0.0471, 0.7487], ["Cr", "2a", 0, 0, 0], ["Re", "2d", 0.5, 0, 0.5], ["O", "4e", 0.1663, 0.2089, 0.4606], ["O", "4e", 0.2526, 0.7083, 0.4594], ["O", "4e", 0.3258, 0.0175, 0.2491]]}}, "notes_on_the_results": {"notes": ["The states at the Fermi level are averaged over about 0.1 eV. Its bands overlap so little that this average may be what gives it most of them, so they and the Sommerfeld coefficient are only rough.", "Through its 8 O, Ca shares faces with 1 Cr and 1 Re, edges with 4 Ca, 2 Cr and 2 Re, and corners with 6 Ca, 1 Cr and 1 Re. Through its 6 O, Cr shares faces with 2 Ca, edges with 4 Ca, and corners with 2 Ca and 6 Re. Through its 6 O, Re shares faces with 2 Ca, edges with 4 Ca, and corners with 2 Ca and 6 Cr.", "The relaxed crystal is itself among the listed phases, one from our own calculations.", "Occupations of the d shells' natural orbitals, out of 1 for each spin, with U = 1 eV on Cr: Cr, majority 0.97 × 3, 0.29, 0.28 and minority 0.25, 0.24, 0.14, 0.12 × 2.", "The electrons with a U may settle in several states, and this is the lowest that a search found in this cell.", "Any gap is under 0.05 eV, as the valence and conduction bands touch or nearly do. They are at most 0.04 eV apart.", "The crystal comes out as a metal with its U, which suits insulators: a U favours moments, and an order of charges or orbitals that would open a gap can be missed."]}, "run_times": {"relaxation_and_ground_state": ["r²SCAN+U single point, 5 runs (20 atoms): from 16 s (24 k-points, spin-polarised, light settings) to 26 s (36 k-points, spin-polarised) on 4 vCPUs (AMD EPYC), summing to 1.7 min.", "r²SCAN+U single point, 26 runs (spin-polarised): from 10 s (20 atoms, 96 k-points, light settings) to 52 s (40 atoms, 48 k-points, light settings) on 16 vCPUs (AMD EPYC), summing to 11 min.", "r²SCAN+U search for the lowest filling of the orbitals, 2 runs (20 atoms, 12 k-points, spin-polarised, light settings): 14 to 45 s each on 4 vCPUs (AMD EPYC).", "r²SCAN+U relaxation, 5 runs (spin-polarised): from 38 s (20 atoms, 90 k-points, 9 steps) to 3.3 min (40 atoms, 50 k-points, 7 steps) on 16 vCPUs (AMD EPYC), summing to 8.7 min.", "r²SCAN+U single point with band energies, 3 runs (20 atoms, 392 k-points, spin-polarised): from 43 s (bands at 16 k-points) to 68 s (bands at 263 k-points) on 16 vCPUs (AMD EPYC), summing to 2.8 min.", "r²SCAN+U single point with density of states (20 atoms, 96 k-points, 768-point k-mesh for the density of states, spin-polarised): 48 s on 16 vCPUs (AMD EPYC).", "r²SCAN+U+SOC single point with density of states (20 atoms, 96 k-points, 768-point k-mesh for the density of states): 9.6 min on 16 vCPUs (AMD EPYC).", "r²SCAN+U+SOC single point with band energies, 2 runs (20 atoms, 96 k-points): 1.7 min (bands at 18 k-points) and 12 min (with a search for the band edges over many further k-points) on 16 vCPUs (AMD EPYC).", "Together these used 13 vCPU-hours."]}}